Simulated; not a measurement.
{"formula": "Sr2PdNpO6", "space_group": "C2/m", "property": "refractive index and optical absorption", "method": {"name": "r²SCAN by independent particles, moved to HSE06's gap, without excitons, local fields, phonons or spin–orbit coupling", "program": "dft", "known_error": "We have no test on magnets, and in our tests on 54 other crystals with direct gaps over 1.2 eV, it missed the refractive index measured below the gap by 3% on average."}, "notes": ["Spin–orbit coupling, which is left out, splits a partly filled f shell, and may change the gap and this spectrum markedly.", "The onsets share the error of HSE06's gap. We have no test on such magnets, and in our tests on four magnetic dioxides of actinides HSE06 missed the measured gap by 0.3 eV on average.", "The remaining notes are on the crystal's structure and ground state.", "A partly filled 5f shell has several states in r²SCAN, and a calculation can end in one that is up to 0.1 eV per atom above the lowest, with another gap and another ranking of the magnetic orders.", "The ground state's moments on neptunium are the spins alone, without the orbital moments that spin–orbit coupling brings. The real moments on neptunium, and their order, may be quite different, or they may vanish.", "r²SCAN puts the filled 5f levels of neptunium too high and the empty ones too low, so the real gap may be much wider than r²SCAN's, as it was by 1.5 to 2 eV in our tests of three dioxides.", "r²SCAN can choose the wrong magnetic order, or give one to a crystal that really has none."], "caution": "Some of these results are doubtful; see the notes after them.", "structure": {"cell": {"a": 11.033, "b": 5.623, "c": 5.326, "beta": 114.88}, "sites": [["Sr", "4i", 0.238, 0, 0.7094], ["Pd", "2a", 0, 0, 0], ["Np", "2d", 0, 0.5, 0.5], ["O", "4i", 0.317, 0, 0.2114], ["O", "8j", 0.0732, 0.2423, 0.3062]], "relaxed_in": "r²SCAN", "starting_structure": "a calculated one from the Alexandria database"}, "values": {"refractive_index_at_long_wavelengths": 2.19, "electronic_permittivity": 4.81, "refractive_index_at_589_nm": 2.3, "refractive_index_at_589_nm_by_polarisation": {"nearly perpendicular to the bc plane": 2.16, "along b": 2.36, "at 6° from c": 2.38}, "birefringence_at_long_wavelengths": 0.157, "birefringence_at_589_nm": 0.221, "abbe_number": null, "onset_of_direct_absorption_at_1_per_μm_eV": 2.96, "onset_above_band_gap_eV": 0.37, "onset_of_direct_absorption_at_10_per_μm_eV": 3.53, "direct_absorption_at_589_nm_per_μm": 0, "efficiency_of_an_ideal_solar_cell_0.5_μm_thick_by_direct_absorption_percent": 5.0}, "ground_state": {"method": "r²SCAN", "program": "dft", "energy_above_hull_meV_per_atom": 57, "magnetic_order": "antiferromagnetic"}, "notes_on_the_results": {"notes": ["Every transition is moved up by 1.41 eV, which makes the least direct gap 2.59 eV, as in HSE06. That is also its band gap, to within 0.02 eV.", "The transition across r²SCAN's least direct gap is forbidden or nearly so: its Kane energy 2|p|²/m is under 0.01 eV. No transition at that point up to 3.0 eV higher has a mean Kane energy of 1 eV.", "Direct absorption that is under 1 per μm, but can still matter in a thick piece, begins at the least direct gap of 2.59 eV.", "Some polarisation reaches 1 per μm at 2.87 eV, and at 3.67 eV all of them do, a spread of 0.79 eV. The first polarisation lies at 8° from c and the last at 37° from a, 87° apart.", "Up to 10 eV, the mean ε₂, smoothed by 0.1 eV, has peaks of 4.8 at 5.2 eV, 4.8 at 7.8 eV and 3.4 at 8.8 eV.", "The mean index rises by 0.1014 from 656 to 486 nm, for an Abbe number of 12.8, which doesn't count, since the crystal absorbs at or near those wavelengths.", "Sunlight (AM1.5G) offers 5.2 mA/cm² above the band gap of 2.58 eV, of which a film 500 nm thick on a mirror, with no reflection at its front, absorbs 2.4. With only the radiative loss of a perfect absorber with that gap, a film's efficiency would be 5.0%. That is as uncertain as the absorption near the edge.", "The shift exceeds the gap that it corrects, so the strength of the absorption near the edge is uncertain. Where that absorption is strong, the index is uncertain too, even at long wavelengths. In a magnet one shift for all transitions is crude, and those within an ion's own shell, which colour many such crystals, are missing. With Np, spin–orbit coupling could lower the edge by anything from almost nothing to about 1.2 eV, and no value from this spectrum is corrected for that. If p, d or f levels of Np form a band edge, spin–orbit coupling mixes them, which can brighten a weak or forbidden transition, though not one that parity forbids, and can shrink the spread between polarisations. r²SCAN misplaces the f levels of Np, so the transitions from or to them are unreliable."]}, "run_times": {"this_property": ["HSE06 single point with band energies, 2 runs (20 atoms, 24 k-points, bands at 6 k-points, spin-polarised): 6.3 to 6.5 min each on 16 vCPUs (Intel Xeon).", "PBEsol+U single point, 2 runs (20 atoms, 8 k-points, spin-polarised): 18 to 24 s each on 4 vCPUs (Intel Xeon).", "PBEsol+U search for the lowest filling of the orbitals (20 atoms, 8 k-points, spin-polarised, light settings): 23 s on 4 vCPUs (Intel Xeon).", "r²SCAN single point with independent-particle optics, 2 runs (20 atoms, 128 k-points, spin-polarised): 55 s (1 k-point for the optics, 81 empty bands) and 38 min (117 empty bands, k·p interpolation between the k-points) on 16 vCPUs (Intel Xeon).", "Together these used 14 vCPU-hours."]}}